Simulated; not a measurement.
{"formula": "V6RuRh", "space_group": "Cmmm", "property": "optical response and colour of a metal", "method": {"name": "r²SCAN", "program": "dft", "known_error": "In our tests on 21 metals, its reflectance near 633 nm missed the measured one by 4 percentage points in the median, but by 19 to 28 in copper, TiN and AuAl₂, and in an earlier test by 38 in VN."}, "notes": ["The spectrum is that of independent particles, without local fields or spin–orbit coupling. The free electrons' damping isn't calculated, but taken as 0.1 eV. The transitions between bands are smeared by 0.1 eV, and their lifetimes, which would smooth peaks and dips, are left out.", "A reflectance is a flat surface's at normal incidence, and the colour is that of its mirror reflection in daylight. They and ε are means over polarisations. The film is free-standing and has that mean ε, and the sunlight is AM1.5G. The sphere is far smaller than the wavelength, and a value for a range is a mean over photon energy. The dip is the lowest clear local minimum from 390 to 750 nm, and its place is only rough.", "The lowest plasmon is taken as the first energy at which ε₁ rises through zero with an ε₂ under 2, or under 5 if that zero is sharp. The strongest peak of energy loss can lie far higher. Over 8 eV ε₁ often grazes zero, so the plasmon can be many eV wide, and another zero could have counted. Its energy hasn't been tested against measurement."], "structure": {"cell": {"a": 5.931, "b": 8.446, "c": 4.212}, "sites": [["V", "4e", 0.25, 0.25, 0], ["V", "4h", 0.2445, 0, 0.5], ["V", "4j", 0, 0.2509, 0.5], ["Ru", "2a", 0, 0, 0], ["Rh", "2b", 0.5, 0, 0]], "relaxed_in": "r²SCAN", "starting_structure": "a calculated one from the Alexandria database"}, "values": {"unscreened_plasma_energy_of_free_electrons_eV": 4.55, "least_unscreened_plasma_energy_over_polarisations_eV": 4.41, "polarisation_of_plasmon_and_onset": "none, as they are those of the mean ε", "lowest_plasmon_eV": 10.53, "interband_onset_eV": null, "reflectance_percent": {"450 nm": 58, "550 nm": 59, "633 nm": 68, "650 nm": 69}, "permittivity_at_633_nm": {"ε1": -11, "ε2": 32}, "dip_in_reflectance": {"wavelength_nm": 460, "reflectance_percent": 58}, "interband_ε2": {"0.5 eV": 78, "0.75 eV": 80, "1 eV": 64, "1.25 eV": 56, "1.5 eV": 49, "2 eV": 30, "3 eV": 29, "5 eV": 10}, "plasmonic_quality_−ε1/ε2_at_633_nm": 0.35, "colour_CIELAB": {"L*": 82, "a*": 4, "b*": 3, "C*": 5}, "sunlight_absorbed_by_an_opaque_piece_percent": 33, "daylight_through_a_10_nm_film_percent": 15, "width_of_hyperbolic_range_eV": 0.0, "absorption_of_a_small_sphere_in_water_um2_per_um3": {"400 to 700 nm": 9.2, "700 to 1350 nm": 2.7}, "mean_interband_ε2_from_800_to_2500_nm": 65}, "ground_state": {"method": "r²SCAN", "program": "dft", "energy_above_hull_meV_per_atom": 38, "magnetic_order": "none"}, "notes_on_the_results": {"notes": ["The free electrons' plasma energy is 4.55 eV (4.4 along a, 4.5 along b and 4.8 along c). The mean ε₁ first rises through zero at 0.65 eV, but with an ε₂ of 83 that is too damped to count as a plasmon. The lowest zero that is sharp, or has little loss, is the plasmon at 10.53 eV.", "The mean ε₂ of the transitions between bands is already over 1 at 0.3 eV, the lowest energy that is looked at, so no onset is given. A clear window, in which it stays under 1 just above the plasmon, is looked for only where the plasmon lies under 5 eV.", "At 633 nm, depending on the polarisation, it reflects 70% along a, 66% along b and 67% along c, a contrast of 3 points by the unrounded values.", "The absorption of a small sphere of it in water has no strong, clear peak between 0.5 and 5 eV, but rises to 43 μm² per μm³ by 5 eV. The sphere's plasmon needs ε₁ near −3.5 and a small ε₂.", "From 2.25 eV to 3.00 eV, ε₁ is negative for one polarisation and positive for another, and that is the widest of several such stretches. But to count as hyperbolic it has to be larger in size than ε₂ in both, and no such range is 0.05 eV wide. Within that stretch it comes nearest at 2.32 eV, where ε is −7.3 + 27i along a, 1.9 + 26i along b and 1.3 + 25i along c."]}, "run_times": {"this_property": ["r²SCAN single point with independent-particle optics (8 atoms, 576 k-points, 288-point k-mesh for the optics, 131 bands, k·p interpolation between the k-points): 3.6 min on 4 vCPUs (Intel Xeon)."]}}